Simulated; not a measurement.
{"series": "on several surfaces: first HfCp(NMe₂)₃ binds at X–H and loses NMe₂ as HNMe₂; and in this step N₂H₄ replaces the grafted group's NMe₂ with NHNH₂, releasing HNMe₂", "what_changes": "the surface", "about": "These values are gathered from the members' own records, and the series may have further members that aren't given here. A pair of members is compared in the methods that have both. The methods disagree on it if two put it in opposite orders, each by more than any stated margin, and it's otherwise too close to tell if one is within that margin. Signs are counted likewise. A percentage is null where the mean size is within the margin. Agreement between methods doesn't show that they're right.", "quantities": [{"quantity": "the adsorption energy, in eV", "methods_and_checks": ["Plane-wave PAW DFT on slabs in the DFT code, with no zero-point terms. A learned potential proposed the structures, r²SCAN+rVV10 converged them, and any other method is a single point on those. This sort of step missed our check against measurements. Against 4 measured apparent activation energies, of silanes with silica's OH and of water with Al–CH₃, with zero-point terms added, r²SCAN+rVV10 was off by 0.27 eV on average (31% of their mean size), and too low in 2. On the same structures the error was 0.26 eV (30%) in HSE06-D3(BJ), 0.28 eV (33%) in rev-vdW-DF2, 0.48 eV (56%) in RPBE. Of 5 differences over 0.3 eV between those cases, r²SCAN+rVV10 had the right sign in 3, and was off by 0.45 eV (55%) on average. One reference was measured in supercritical CO₂, and one is our slope through two measured rates. No barrier of a metal precursor, or on a nitride, was checked. As a rough test of energies, one molecule's ligand exchanges in r²SCAN+rVV10 released this share of a whole cycle's measured heat, which includes the film's condensation: 72% for Al₂O₃. RPBE has no dispersion term, so can put a state that dispersion binds, as it does a large adsorbed molecule, far too high. The methods' agreement is therefore also counted without it."], "members": [{"member": "α-cristobalite SiO₂(101) with 4.9 single silanols per nm²", "note": "Its own record lists a doubt.", "r²SCAN+rVV10": -0.92, "HSE06-D3(BJ)": -0.88, "rev-vdW-DF2": -0.87, "RPBE": -0.32, "ωB97M-V": -0.82}, {"member": "β-Si₃N₄(0001) with 6.0 NH₂ and 6.0 NH per nm²", "r²SCAN+rVV10": -0.53, "HSE06-D3(BJ)": -0.5, "rev-vdW-DF2": -0.46, "RPBE": 0.12, "ωB97M-V": -0.51}], "agreement": {"margin": 0.03, "all methods but RPBE": {"on_each_member's_sign": {"agree": 2, "disagree": 0}, "on_each_pair's_order": {"agree": 1, "disagree": 0}}, "all methods": {"on_each_member's_sign": {"agree": 1, "disagree": 1}, "on_each_pair's_order": {"agree": 1, "disagree": 0}}, "HSE06-D3(BJ) against r²SCAN+rVV10": {"on_each_member's_sign": {"agree": 2, "disagree": 0}, "on_each_pair's_order": {"agree": 1, "disagree": 0}, "mean_difference": 0.035, "mean_absolute_difference_as_percent_of_the_mean_size": 4.8, "mean_absolute_difference_in_changes_between_members_as_percent_of_their_mean_size": 2.6}, "rev-vdW-DF2 against r²SCAN+rVV10": {"on_each_member's_sign": {"agree": 2, "disagree": 0}, "on_each_pair's_order": {"agree": 1, "disagree": 0}, "mean_difference": 0.06, "mean_absolute_difference_as_percent_of_the_mean_size": 8.3, "mean_absolute_difference_in_changes_between_members_as_percent_of_their_mean_size": 5.1}, "ωB97M-V against r²SCAN+rVV10": {"on_each_member's_sign": {"agree": 2, "disagree": 0}, "on_each_pair's_order": {"agree": 1, "disagree": 0}, "mean_difference": 0.06, "mean_absolute_difference_as_percent_of_the_mean_size": 8.3, "mean_absolute_difference_in_changes_between_members_as_percent_of_their_mean_size": 20.5}, "RPBE against r²SCAN+rVV10": {"on_each_member's_sign": {"agree": 1, "disagree": 1}, "on_each_pair's_order": {"agree": 1, "disagree": 0}, "mean_difference": 0.625, "mean_absolute_difference_as_percent_of_the_mean_size": 86.2, "mean_absolute_difference_in_changes_between_members_as_percent_of_their_mean_size": 12.8}}}, {"quantity": "the reaction energy, in eV", "methods_and_checks": ["Plane-wave PAW DFT on slabs in the DFT code, with no zero-point terms. A learned potential proposed the structures, r²SCAN+rVV10 converged them, and any other method is a single point on those. This sort of step missed our check against measurements. Against 4 measured apparent activation energies, of silanes with silica's OH and of water with Al–CH₃, with zero-point terms added, r²SCAN+rVV10 was off by 0.27 eV on average (31% of their mean size), and too low in 2. On the same structures the error was 0.26 eV (30%) in HSE06-D3(BJ), 0.28 eV (33%) in rev-vdW-DF2, 0.48 eV (56%) in RPBE. Of 5 differences over 0.3 eV between those cases, r²SCAN+rVV10 had the right sign in 3, and was off by 0.45 eV (55%) on average. One reference was measured in supercritical CO₂, and one is our slope through two measured rates. No barrier of a metal precursor, or on a nitride, was checked. As a rough test of energies, one molecule's ligand exchanges in r²SCAN+rVV10 released this share of a whole cycle's measured heat, which includes the film's condensation: 72% for Al₂O₃. RPBE has no dispersion term, so can put a state that dispersion binds, as it does a large adsorbed molecule, far too high. The methods' agreement is therefore also counted without it."], "members": [{"member": "α-cristobalite SiO₂(101) with 4.9 single silanols per nm²", "note": "Its own record lists a doubt.", "r²SCAN+rVV10": -0.45, "HSE06-D3(BJ)": -0.45, "rev-vdW-DF2": -0.42, "RPBE": -0.48, "ωB97M-V": -0.41}, {"member": "β-Si₃N₄(0001) with 6.0 NH₂ and 6.0 NH per nm²", "r²SCAN+rVV10": -0.48, "HSE06-D3(BJ)": -0.43, "rev-vdW-DF2": -0.45, "RPBE": -0.49, "ωB97M-V": -0.43}], "agreement": {"margin": 0.03, "all methods but RPBE": {"on_each_member's_sign": {"agree": 2, "disagree": 0}, "on_each_pair's_order": {"agree": 0, "disagree": 0, "too_close_to_tell": 1}}, "all methods": {"on_each_member's_sign": {"agree": 2, "disagree": 0}, "on_each_pair's_order": {"agree": 0, "disagree": 0, "too_close_to_tell": 1}}, "HSE06-D3(BJ) against r²SCAN+rVV10": {"on_each_member's_sign": {"agree": 2, "disagree": 0}, "on_each_pair's_order": {"agree": 0, "disagree": 0, "too_close_to_tell": 1}, "mean_difference": 0.025, "mean_absolute_difference_as_percent_of_the_mean_size": 5.4, "mean_absolute_difference_in_changes_between_members_as_percent_of_their_mean_size": null}, "rev-vdW-DF2 against r²SCAN+rVV10": {"on_each_member's_sign": {"agree": 2, "disagree": 0}, "on_each_pair's_order": {"agree": 0, "disagree": 0, "too_close_to_tell": 1}, "mean_difference": 0.03, "mean_absolute_difference_as_percent_of_the_mean_size": 6.5, "mean_absolute_difference_in_changes_between_members_as_percent_of_their_mean_size": null}, "ωB97M-V against r²SCAN+rVV10": {"on_each_member's_sign": {"agree": 2, "disagree": 0}, "on_each_pair's_order": {"agree": 0, "disagree": 0, "too_close_to_tell": 1}, "mean_difference": 0.045, "mean_absolute_difference_as_percent_of_the_mean_size": 9.7, "mean_absolute_difference_in_changes_between_members_as_percent_of_their_mean_size": null}, "RPBE against r²SCAN+rVV10": {"on_each_member's_sign": {"agree": 2, "disagree": 0}, "on_each_pair's_order": {"agree": 0, "disagree": 0, "too_close_to_tell": 1}, "mean_difference": -0.02, "mean_absolute_difference_as_percent_of_the_mean_size": 4.3, "mean_absolute_difference_in_changes_between_members_as_percent_of_their_mean_size": null}}}]}